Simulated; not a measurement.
{"title": "A matched pair for the selective deposition of HfO₂: Hf(OtBu)₄, with SiMe₂(NMe₂)₂ as the inhibitor, on W(110) and on Si₃N₄", "precursor": "Hf(OtBu)₄ [tetrakis(tert-butoxo)hafnium]", "inhibitor": "SiMe₂(NMe₂)₂ [bis(dimethylamino)dimethylsilane]", "co-reactant": "H₂O [water]", "series": ["Selective deposition: each precursor, after SiMe₂(NMe₂)₂ [bis(dimethylamino)dimethylsilane], on two surfaces. The first is bare W(110), and the second is amorphous Si₃N₄ with 4.3 NH₂ and 4.3 NH per nm²", "Selective deposition: Hf(OtBu)₄ [tetrakis(tert-butoxo)hafnium], after each inhibitor, on two surfaces. The first is bare W(110), and the second is amorphous Si₃N₄ with 4.3 NH₂ and 4.3 NH per nm²"], "method": "Plane-wave PAW DFT, on periodic slabs. Learned potentials quenched any glass and proposed the poses and paths, and r²SCAN+rVV10 refined the lowest, so it gives the structures, bond lengths and charges. The other functionals' energies are single points on those structures, with hybrids only where the slab has a gap. A lower pose or path may exist, and only a few sorts of first reaction were searched. On a layer those were up to three sorts at what is left of the surface, and one attack on the inhibitor.", "known_errors": "Such calculations failed our test of whether they predict a measured selectivity. A kinetic rule, which we fixed beforehand, turned their energies into a call of growth on one surface, on the other, or with no selectivity. It was right for 22 of 50 published cases (44%), where always saying “no selectivity” is right for 25. Of the 25 selective cases it got 6 and had 3 backwards, and it called 9 of the other 25 selective. Where all the functionals agreed it was right for 19 of 38. On 24 further cases it got 11, as does that same guess. This tests the slabs, the energies and that rule together, and says nothing of any one energy's accuracy. The simpler comparisons of rates that are given here weren't tested themselves, and neither they nor the methods' agreement should be read as a forecast of whether or where a film grows. Each surface is one small, ideal patch, which is taken to stay as it is. A rate is that of the most reactive site that was found, however scarce, so a face with few such sites can seem as reactive as one with many. Steps, grain boundaries, dirt, later reactions, the precursor's decomposition in the gas and the growth of nuclei are left out, so a ratio of first steps' rates isn't a film's selectivity. This method's transition states missed our check against measurements: r²SCAN+rVV10 put 18 of 19, mostly of small molecules on silicon and metals, lower against the gas than experiments do, and was off by 0.38 eV on average (76% of their mean size, or 3.7 decades in a rate at 250 °C), and rev-vdW-DF2 by 0.30 eV (59%). A second check judged r²SCAN+rVV10's mean errors by pass marks that we fixed beforehand. Its measurements are mostly of small molecules, and its desorptions mostly of weakly bound ones, near 200 K. The 55 free-energy barriers to desorption from metals were 22% off, mostly too high, which passes, but is no better than guessing one value for all (rev-vdW-DF2 was 30% off, mostly too low, and misses). Without Au and Ag r²SCAN+rVV10's error is 32%, which would miss. The 31 on bare oxides and graphite were 18% off, which passes (rev-vdW-DF2 was 29% off, and misses). The 20 prefactors of desorption were 1.5 decades off, mostly too high, which only just passes, but is no better than guessing one value for all. The 16 free-energy barriers to a first reaction on metals were 26% off, mostly too low, which misses (rev-vdW-DF2 was 26% off, mostly too low, and misses). The 14 free-energy barriers to a layer's decomposition on metals were 51% off, mostly too high, which misses, and is no better than guessing one value for all (rev-vdW-DF2 was 50% off, and misses). The worst was four times too high, in a perfect layer that left its fragments no free site, and 3 more layers gave no value. The 10 chances that a precursor reacts at a collision were 4.2 decades off, too high in 8, which misses, and is no better than guessing one value for all (rev-vdW-DF2 was 4.0 decades off, too high in 8, and misses). About half of those references are our estimates from the dose that saturates a face, whereas the calculation is for its best site. The 12 chances that H₂ or CH₄ reacts at a collision with a metal were 1.6 decades off, too high in 12, which passes (rev-vdW-DF2 was 1.0 decades off, too high in 10, and passes). The 43 full layers' densities were 27% off, which misses. On metals the outcome was right for 42 of 43 molecules that react on heating, and 18 of 27 that leave whole, which misses. Another 5 of its slowest cases hadn't ended. No rate was checked for a precursor of Mo, Ru or Hf, on a native oxide, or for any precursor on a layer. The Si₃N₄ slab isn't in its lowest form. The values here count from the slab as it was prepared, unless they say otherwise.", "definitions": "Energies are electronic ones, in eV, with no zero-point term. A binding energy, a top and a reaction energy count from the surface and the molecule apart, and are negative where they lie lower. A reaction's top is its highest saddle, or what stands in for one, and its products may lie higher still. Its barrier is that top above the whole molecule's bound state, as it's given. No barrier was searched between that state and the gas or a path's start, so the desorption barrier is taken as the binding's size. A reaction's values are those of the site where its path was followed, and its product may lie lower at another. A table of the fastest reaction's rates takes each method's own fastest at each temperature. But on a layer each reaction's way in from the gas was followed too, and gives the top where it's the harder step. A layer's loss counts from the intact layer, with any co-reactant apart. It's that of one of the better-held molecules, so a weaker one may go sooner, and the last ones later. A method that has no value for it is given r²SCAN+rVV10's in the fates. Those and the uptakes are a freshly dosed layer's, before any co-reactant. A star marks what is bound to the surface, and ·H a molecule or ligand that has taken up a hydrogen.", "rates": {"about": "Rates are by transition-state theory, from each named method's energies on r²SCAN+rVV10's structures, with a value for each temperature. The spread is the range of the methods' logarithms. rev-vdW-DF2 and optB88-vdW are close kin, so their agreement shows little. Gases are ideal, with their translation, rigid rotation, symmetry number and spin. Calculated vibrations are r²SCAN+rVV10's harmonic ones, of the whole molecule and of the surface's light atoms that it engages. A small imaginary one counts as real, and any under 50 cm⁻¹ is raised to that. Estimated vibrations come from a rule of ours, which turns a gas's rigid motions into soft vibrations and is fitted to calculated ones, so their prefactors are only typical ones. On 919 calculated states, most of them outside that fit, it misses the free energy's thermal part by 12% on average (about 13-fold in a rate at 280 °C), and by far more with bulky ligands, so it's shifted to match a like calculated state where there is one. For a bulky precursor that is bonded or reacting on an insulator's layer, that shift instead comes from fits of ours to how tightly its structure is held, made on about 4,000 calculated states. With each face left out in turn, they miss those states' thermal part by 5% on average (about threefold in a rate at 250 °C). They're less sure in the most crowded states, and at a top that is no saddle. On a conductor's layer the same fits are used, and are less sure, since they were made on insulators. They're corrected there by half of their mean miss on the clean face, for that precursor or else for others. Every site is taken to cover 0.2 nm², to match the calculated one, to ignore its neighbours and to trap each molecule that strikes it while it's empty. Desorption follows from that by detailed balance. “At once” marks a constant over kT/h, about 10¹³ s⁻¹, where this theory fails and no spread is given. A reaction's rate is how fast an unreacted site is converted for good, if that were its only reaction. A product can fall back until its by-product leaves, or until a further step uses it up, which is assumed to take a second. Only the time that a site spends unreacted is counted, so a rate can exceed that step's. A layer's group that leaves as a molecule counts as lost only once it's in the gas. An H atom that splits off an arriving molecule on a metal is assumed not to return. The rate includes the wait for a molecule, so it can't exceed the collisions, and methods that all reach that limit may still differ on the barrier. Tunnelling, other conformers and a weakly bound molecule's free gliding are left out, so the spread isn't the whole error. These are single steps on an ideal face, and not rates of growth.", "celsius": [150, 250, 350], "pressures_Pa": {"precursor": 10, "inhibitor": 100, "co-reactant": 100}}, "surfaces": {"W(110)": {"is": "bare W(110)", "work_function_eV": {"r²SCAN+rVV10": 4.99}}, "Si₃N₄": {"is": "amorphous Si₃N₄ with 4.3 NH₂ and 4.3 NH per nm²", "note": "This is one patch of 1.2 nm² of one glass, whose sites differ from each other and from other patches'. Its top has tetrahedra that share an edge, which may be unusually reactive.", "slab's_band_edges_from_the_vacuum_eV": {"r²SCAN+rVV10": {"highest_filled": -4.53, "lowest_empty": -0.76}, "HSE06-D3(BJ)": {"highest_filled": -5.15, "lowest_empty": -0.75}}}}, "precursor_on_the_clean_surfaces": {"W(110)": {"cell": "1.48 nm², 84 atoms before the gas, 3×3 k-points and 540 eV", "whole_molecule": {"held_by": "4 bonds between its Hf and the face's W and 3 bonds between its O and the face's W", "shortest_distances_Å": {"its Hf to the face's W": 2.77, "its O to the face's W": 2.11}, "its_most_stretched_bond": "Hf–O, by 15%", "bader_charge_of_the_bound_molecule_e": -0.73, "binding_energy_eV": {"r²SCAN+rVV10": -3.39, "rev-vdW-DF2": -2.69, "optB88-vdW": -2.88, "spread": "0.70 eV (21%)"}, "vibrations": "calculated", "desorption": {"log10_prefactor_per_second_at_250_C": 24.3, "log10_rate_constant_per_second": {"r²SCAN+rVV10": [-16.8, -8.9, -3.6], "rev-vdW-DF2": [-8.4, -2.1, 2.1], "optB88-vdW": [-10.8, -4.0, 0.5], "spread": [8.4, 6.8, 5.7]}}}, "fastest_reaction_by_r²SCAN+rVV10_at_250_C": {"equation": "Hf(OtBu)₄ → C₁₆H₃₅HfO₄* + H*, by C–H scission", "sort": "scission of one of its C–H bonds", "lengths_at_its_top_Å": {"C–H, parting": 1.47}, "bader_charge_of_the_gas's_atoms_at_its_end_e": -1.64, "barrier_eV": {"r²SCAN+rVV10": 0.48, "rev-vdW-DF2": 0.46, "optB88-vdW": 0.53, "spread": "0.07 eV (15%)"}, "top_eV": {"r²SCAN+rVV10": -2.91, "rev-vdW-DF2": -2.23, "optB88-vdW": -2.36, "spread": "0.68 eV (23%)"}, "reaction_energy_eV": {"r²SCAN+rVV10": -4.15, "rev-vdW-DF2": -3.29, "optB88-vdW": -3.38, "spread": "0.86 eV (21%)"}, "vibrations": "calculated", "log10_prefactor_per_second_at_250_C": 13.2}, "log10_rate_of_the_fastest_reaction_per_site_per_second": {"r²SCAN+rVV10": [4.1, 4.0, 4.0], "rev-vdW-DF2": [4.1, 4.0, 4.0], "optB88-vdW": [4.1, 4.0, 4.0], "spread": [0.0, 0.0, 0.0]}, "other_reactions": [{"equation": "Hf(OtBu)₄ → Hf(OtBu)₃* + OtBu*", "doubts": ["Some of these results are doubtful; see the notes after them."], "r²SCAN+rVV10": {"reaction_energy_eV": -3.65}, "notes_on_the_results": {"doubts": ["At 250 °C its product mostly falls back.", "On its path the molecule comes near its periodic image, so the values include that contact.", "Its reaction energy is that of a lower form of the product, to which no way was calculated."]}}]}, "Si₃N₄": {"cell": "2.33 nm², 210 atoms before the gas, 1×1 k-points and 540 eV", "whole_molecule": {"held_by": "2 bonds between its Hf and the face's N and 1 hydrogen bond between its O and the face's H", "shortest_distances_Å": {"its Hf to the face's N": 2.39, "its O to the face's H": 1.94}, "its_most_stretched_bond": "Hf–O, by 8%", "bader_charge_of_the_bound_molecule_e": -0.11, "binding_energy_eV": {"r²SCAN+rVV10": -1.5, "rev-vdW-DF2": -1.13, "optB88-vdW": -1.64, "HSE06-D3(BJ)": -1.54, "ωB97M-V": -1.7, "spread": "0.57 eV (38%)"}, "vibrations": "calculated", "desorption": {"log10_prefactor_per_second_at_250_C": 24.1, "log10_rate_constant_per_second": {"r²SCAN+rVV10": [7.4, 10.6, 12.7], "rev-vdW-DF2": [11.8, "at once", "at once"], "optB88-vdW": [5.6, 9.2, 11.6], "HSE06-D3(BJ)": [6.9, 10.2, 12.4], "ωB97M-V": [5.0, 8.6, 11.1], "spread": [6.8, null, null]}}}, "fastest_reaction_by_r²SCAN+rVV10_at_250_C": {"equation": "N–H* + Hf(OtBu)₄ → N–Hf(OtBu)₃* + tBuOH", "sort": "exchange of its OtBu with the face's N–H", "lengths_at_its_top_Å": {"N–H, parting": 1.28, "H–O, forming": 1.25, "Hf–N, forming": 2.27}, "barrier_eV": {"r²SCAN+rVV10": 0.52, "rev-vdW-DF2": 0.48, "optB88-vdW": 0.52, "HSE06-D3(BJ)": 0.53, "ωB97M-V": 0.63, "spread": "0.15 eV (29%)"}, "top_eV": {"r²SCAN+rVV10": -0.98, "rev-vdW-DF2": -0.64, "optB88-vdW": -1.12, "HSE06-D3(BJ)": -1.01, "ωB97M-V": -1.07, "spread": "0.48 eV (49%)"}, "reaction_energy_with_the_by_product_in_the_gas_eV": {"r²SCAN+rVV10": -0.61, "rev-vdW-DF2": -0.39, "optB88-vdW": -0.69, "HSE06-D3(BJ)": -0.77, "ωB97M-V": -0.72, "spread": "0.38 eV (62%)"}, "desorption_barrier_of_the_by_product_eV": {"r²SCAN+rVV10": 0.7, "rev-vdW-DF2": 0.57, "optB88-vdW": 0.77, "HSE06-D3(BJ)": 0.62, "ωB97M-V": 0.8, "spread": "0.23 eV (33%)"}, "vibrations": "calculated", "log10_prefactor_per_second_at_250_C": 13.2}, "log10_rate_of_the_fastest_reaction_per_site_per_second": {"r²SCAN+rVV10": [4.0, 2.7, 1.1], "rev-vdW-DF2": [1.0, -0.6, -1.6], "optB88-vdW": [4.1, 3.7, 2.2], "HSE06-D3(BJ)": [4.1, 3.0, 1.4], "ωB97M-V": [4.1, 3.5, 1.9], "spread": [3.1, 4.3, 3.8]}}}, "inhibitor_on_the_clean_surfaces": {"W(110)": {"cell": "1.13 nm², 64 atoms before the gas, 3×3 k-points and 510 eV", "whole_molecule": {"held_by": "2 bonds between its N and the face's W", "shortest_distances_Å": {"its N to the face's W": 2.38}, "its_most_stretched_bond": "Si–N, by 5%", "bader_charge_of_the_bound_molecule_e": -0.11, "binding_energy_eV": {"r²SCAN+rVV10": -1.95, "rev-vdW-DF2": -1.6, "optB88-vdW": -1.61, "spread": "0.35 eV (18%)"}, "vibrations": "calculated", "desorption": {"log10_prefactor_per_second_at_250_C": 20.9, "log10_rate_constant_per_second": {"r²SCAN+rVV10": [-1.4, 2.9, 5.7], "rev-vdW-DF2": [2.7, 6.2, 8.5], "optB88-vdW": [2.5, 6.1, 8.4], "spread": [4.1, 3.3, 2.8]}}}, "fastest_reaction_by_r²SCAN+rVV10_at_250_C": {"equation": "SiMe₂(NMe₂)₂ → C₆H₁₇N₂Si* + H*, by C–H scission", "sort": "scission of one of its C–H bonds", "lengths_at_its_top_Å": {"C–H, parting": 1.41}, "bader_charge_of_the_gas's_atoms_at_its_end_e": -0.96, "barrier_eV": {"r²SCAN+rVV10": 0.21, "rev-vdW-DF2": 0.23, "optB88-vdW": 0.34, "spread": "0.13 eV (62%)"}, "top_eV": {"r²SCAN+rVV10": -1.74, "rev-vdW-DF2": -1.37, "optB88-vdW": -1.27, "spread": "0.47 eV (27%)"}, "vibrations": "calculated and estimated", "log10_prefactor_per_second_at_250_C": 12.4}, "log10_rate_of_the_fastest_reaction_per_site_per_second": {"r²SCAN+rVV10": [5.3, 5.3, 5.2], "rev-vdW-DF2": [5.3, 5.3, 5.2], "optB88-vdW": [5.3, 5.3, 5.2], "spread": [0.0, 0.0, 0.0]}, "other_reactions": [{"equation": "SiMe₂(NMe₂)₂ → SiMe₂(NMe₂)* + NMe₂*", "doubts": ["Some of these results are doubtful; see the notes after them."], "notes_on_the_results": {"doubts": ["On its path the molecule comes near its periodic image, so the values include that contact.", "Its reaction energy is that of a lower form of the product, to which no way was calculated."]}}]}, "Si₃N₄": {"cell": "1.16 nm², 105 atoms before the gas, 1×1 k-points and 510 eV", "whole_molecule": {"held_by": "1 hydrogen bond between its N and the face's H", "shortest_distances_Å": {"its N to the face's H": 2.31}, "bader_charge_of_the_bound_molecule_e": 0.0, "binding_energy_eV": {"r²SCAN+rVV10": -0.75, "rev-vdW-DF2": -0.66, "optB88-vdW": -0.92, "HSE06-D3(BJ)": -0.81, "ωB97M-V": -0.87, "spread": "0.26 eV (35%)"}, "vibrations": "calculated", "desorption": {"log10_prefactor_per_second_at_250_C": 18.2, "log10_rate_constant_per_second": {"r²SCAN+rVV10": [10.6, 12.0, 13.0], "rev-vdW-DF2": [11.7, 12.9, "at once"], "optB88-vdW": [8.6, 10.4, 11.7], "HSE06-D3(BJ)": [9.9, 11.5, 12.5], "ωB97M-V": [9.2, 11.0, 12.1], "spread": [3.1, 2.5, null]}}}, "fastest_reaction_by_r²SCAN+rVV10_at_250_C": {"equation": "N–H* + SiMe₂(NMe₂)₂ → N–SiMe₂(NMe₂)* + HNMe₂", "sort": "exchange of its NMe₂ with the face's N–H", "lengths_at_its_top_Å": {"N–H, parting": 1.69, "H–N, forming": 1.07, "Si–N, forming": 2.45}, "barrier_eV": {"r²SCAN+rVV10": 1.43, "rev-vdW-DF2": 1.38, "optB88-vdW": 1.43, "HSE06-D3(BJ)": 1.43, "ωB97M-V": 1.49, "spread": "0.11 eV (8%)"}, "top_eV": {"r²SCAN+rVV10": 0.68, "rev-vdW-DF2": 0.72, "optB88-vdW": 0.5, "HSE06-D3(BJ)": 0.61, "ωB97M-V": 0.62, "spread": "0.22 eV (32%)"}, "reaction_energy_with_the_by_product_in_the_gas_eV": {"r²SCAN+rVV10": -0.47, "rev-vdW-DF2": -0.41, "optB88-vdW": -0.56, "HSE06-D3(BJ)": -0.62, "ωB97M-V": -0.55, "spread": "0.21 eV (45%)"}, "desorption_barrier_of_the_by_product_eV": {"r²SCAN+rVV10": 0.43, "rev-vdW-DF2": 0.41, "optB88-vdW": 0.52, "HSE06-D3(BJ)": 0.48, "ωB97M-V": 0.45, "spread": "0.11 eV (26%)"}, "vibrations": "calculated", "log10_prefactor_per_second_at_250_C": 11.3}, "log10_rate_of_the_fastest_reaction_per_site_per_second": {"r²SCAN+rVV10": [-10.9, -9.2, -8.0], "rev-vdW-DF2": [-11.4, -9.6, -8.3], "optB88-vdW": [-8.8, -7.5, -6.6], "HSE06-D3(BJ)": [-10.1, -8.6, -7.5], "ωB97M-V": [-10.3, -8.7, -7.6], "spread": [2.6, 2.1, 1.7]}}}, "inhibitor_layers": {"W(110)": {"form": "a layer of SiC₄H₁₂N and C₂H₆N from SiMe₂(NMe₂)₂, held by Si–W and N–W bonds (SiMe₂(NMe₂)₂ → SiC₄H₁₂N* + C₂H₆N*)", "molecules_in_the_cell": 2, "molecules_per_nm2": 1.3, "height_Å": 4.6, "bonds_to_the_face_of_its_largest_fragment": {"Si–W": {"for_each_molecule": 2.0, "mean_Å": 2.73}, "N–W": {"for_each_molecule": 1.0, "mean_Å": 2.28}}, "share_of_the_face_hidden_from_above": 0.83, "widest_opening_from_above_Å": 2.0, "widest_opening_with_one_missing_Å": 6.2, "energy_of_adding_the_first_eV": {"r²SCAN+rVV10": -3.34, "rev-vdW-DF2": -3.0, "optB88-vdW": -2.93, "spread": "0.41 eV (12%)"}, "loss_by_heat": {"equation": "C₄H₁₂NSi* → CH₃* + C₃H₉NSi*", "doubts": ["Only the scission of one of each molecule's Si–C bonds was searched. Its other bonds may part far sooner.", "Some of these results are doubtful; see the notes after them."], "top_eV": {"r²SCAN+rVV10": 0.74, "rev-vdW-DF2": 0.73, "optB88-vdW": 0.76, "spread": "0.03 eV (4%)"}, "reaction_energy_eV": {"r²SCAN+rVV10": 0.48, "rev-vdW-DF2": 0.46, "optB88-vdW": 0.49, "spread": "0.03 eV (6%)"}, "vibrations": "calculated and estimated", "log10_rate_of_crossing_its_top_per_molecule_per_second": {"r²SCAN+rVV10": [4.2, 5.9, 7.0], "rev-vdW-DF2": [4.4, 6.0, 7.1], "optB88-vdW": [4.0, 5.7, 6.9], "spread": [0.4, 0.3, 0.2]}, "notes_on_the_results": {"doubts": ["By r²SCAN+rVV10 at 250 °C its product mostly falls back, so its rate of crossing is an upper limit on its decomposing by this path.", "In C₄H₁₂NSi* → CH₃* + C₃H₉NSi* nothing was followed to the gas. Its products lie where the path ended, which may be far above their lowest places. So the molecule may decompose nearly as fast as it crosses that top."]}}, "loss_by_H₂O": {"equation": "C₄H₁₂NSi* + H₂O → C₄H₁₃NOSi + H*", "doubts": ["Some of these results are doubtful; see the notes after them."], "top_eV": {"r²SCAN+rVV10": -0.08, "rev-vdW-DF2": 0.04, "optB88-vdW": 0.07, "spread": "0.15 eV"}, "reaction_energy_with_the_by_product_in_the_gas_eV": {"r²SCAN+rVV10": 0.48, "rev-vdW-DF2": 0.45, "optB88-vdW": 0.45, "spread": "0.03 eV (6%)"}, "vibrations": "calculated", "log10_rate_per_molecule_per_second": {"r²SCAN+rVV10": [-5.7, -0.9, 2.3], "rev-vdW-DF2": [-2.1, 1.9, 2.4], "optB88-vdW": [-2.4, 1.7, 2.1], "spread": [3.6, 2.8, 0.3]}, "notes_on_the_results": {"doubts": ["Its path passes through a minimum at -1.71 eV in r²SCAN+rVV10, and its rate includes the wait there, with another state's vibrations standing in for that minimum's.", "The layer is crowded, in that its weakest molecule gains 0.4 eV less than a lone one in r²SCAN+rVV10. Any one molecule's loss can relieve that, so a fast loss may only thin the layer."]}}}, "Si₃N₄": {"no_layer": "No layer was built, since by r²SCAN+rVV10 the whole molecule leaves within a second even at 100 °C, and no reaction that was found would leave a lasting product within an hour at 1 kPa and up to 400 °C."}}, "precursor_on_a_full_layer": {"W(110)": {"note": "These take the layer as given, though r²SCAN+rVV10 doesn't show it to stay at 150 or 250 or 350 °C.", "cell": "1.48 nm², with 138 atoms in the slab and its layer, 2×2 k-points and a cutoff of 540 eV", "whole_molecule": {"held_by": "no bond or hydrogen bond, going by distances", "shortest_distances_Å": {"its Hf to an inhibitor's H": 3.15}, "height_of_its_Hf_above_the_undisturbed_layer's_highest_heavy_atom_Å": 3.8, "bader_charge_of_the_bound_molecule_e": -0.01, "binding_energy_eV": {"r²SCAN+rVV10": -0.92, "rev-vdW-DF2": -0.76, "optB88-vdW": -1.17, "spread": "0.41 eV (45%)"}, "vibrations": "estimated", "desorption": {"log10_rate_constant_per_second": {"r²SCAN+rVV10": [11.2, "at once", "at once"], "rev-vdW-DF2": ["at once", "at once", "at once"], "optB88-vdW": [8.2, 10.7, 12.3]}}}, "fastest_reaction_by_r²SCAN+rVV10_at_250_C": {"equation": "Hf(OtBu)₄ → C₁₆H₃₅HfO₄* + H*, by C–H scission", "doubts": ["Some of these results are doubtful; see the notes after them."], "sort": "scission of one of its C–H bonds", "lengths_at_its_top_Å": {"C–H, parting": 1.56}, "barrier_eV": {"r²SCAN+rVV10": 1.57, "rev-vdW-DF2": 1.7, "optB88-vdW": 1.75, "spread": "0.18 eV (11%)"}, "top_eV": {"r²SCAN+rVV10": 0.65, "rev-vdW-DF2": 0.94, "optB88-vdW": 0.58, "spread": "0.36 eV (55%)"}, "reaction_energy_eV": {"r²SCAN+rVV10": -0.34, "rev-vdW-DF2": 0.13, "optB88-vdW": -0.18, "spread": "0.47 eV (138%)"}, "vibrations": "estimated", "log10_prefactor_per_second_at_250_C": 10.8, "notes_on_the_results": {"doubts": ["By r²SCAN+rVV10 at 250 °C its H could return within a second, so its rate holds only if that H is carried off.", "The search moved inhibitors by up to 3.0 Å across the face, and the energies include that. No barrier to those moves was calculated, so the layer may block more than this shows."]}}, "log10_rate_of_the_fastest_reaction_per_site_per_second": {"r²SCAN+rVV10": [-12.4, -11.2, -10.4], "rev-vdW-DF2": [-15.8, -14.0, -12.7], "optB88-vdW": [-11.6, -10.6, -9.8], "spread": [4.2, 3.4, 2.9]}}}, "precursor_on_a_layer_with_one_molecule_missing": {"W(110)": {"note": "These take the layer as given, though r²SCAN+rVV10 doesn't show it to stay at 150 or 250 or 350 °C.", "cell": "1.48 nm², with 111 atoms in the slab and its layer, 2×2 k-points and a cutoff of 540 eV", "doubts": ["Some of these results are doubtful; see the notes after them."], "not_searched": ["No further reaction was searched, since in the learned potential the precursor reacts freely with the face itself."], "whole_molecule": {"held_by": "bonding of its O to the face's W, bonding of its Hf to the face's W and bonding of its C to the face's W", "shortest_distances_Å": {"its C to the face's W": 2.62, "its Hf to the face's W": 3.29, "its O to the face's W": 2.03}, "height_of_its_Hf_above_the_undisturbed_layer's_highest_heavy_atom_Å": -0.4, "bader_charge_of_the_bound_molecule_e": -0.29, "binding_energy_eV": {"r²SCAN+rVV10": -1.16, "rev-vdW-DF2": -0.59, "optB88-vdW": -1.04, "spread": "0.57 eV (49%)"}, "vibrations": "estimated", "desorption": {"log10_rate_constant_per_second": {"r²SCAN+rVV10": [11.9, "at once", "at once"], "rev-vdW-DF2": ["at once", "at once", "at once"], "optB88-vdW": ["at once", "at once", "at once"]}}}, "fastest_reaction_by_r²SCAN+rVV10_at_250_C": {"equation": "Hf(OtBu)₄ → C₁₆H₃₅HfO₄* + H*, by C–H scission", "sort": "scission of one of its C–H bonds", "lengths_at_its_top_Å": {"C–H, parting": 1.44}, "barrier_eV": {"r²SCAN+rVV10": 0.58, "rev-vdW-DF2": 0.68, "optB88-vdW": 0.88, "spread": "0.30 eV (52%)"}, "top_eV": {"r²SCAN+rVV10": -0.57, "rev-vdW-DF2": 0.09, "optB88-vdW": -0.16, "spread": "0.66 eV (116%)"}, "reaction_energy_eV": {"r²SCAN+rVV10": -1.95, "rev-vdW-DF2": -1.19, "optB88-vdW": -1.44, "spread": "0.76 eV (39%)"}, "vibrations": "estimated", "log10_prefactor_per_second_at_250_C": 12.1}, "log10_rate_of_the_fastest_reaction_per_site_per_second": {"r²SCAN+rVV10": [-1.2, -2.8, -3.8], "rev-vdW-DF2": [-9.1, -9.1, -9.1], "optB88-vdW": [-6.1, -6.7, -7.1], "spread": [7.9, 6.3, 5.3]}, "notes_on_the_results": {"doubts": ["The bound precursor comes within 2.8 Å of its periodic image, so its energy includes that contact."]}}}, "comparison": {"about": "These are calculated steps on ideal slabs, and no forecast of whether or where a film grows, even where the methods agree. A rule that we built on such steps called 22 of 50 published cases of selective deposition rightly (44%), where always saying “no selectivity” gets 25. What follows comes from the same states as the rates above. The precursor's uptake is how often an empty site gains it for at least a second. Where the bound molecule stays that long, every collision is assumed to count, less any that a calculated saddle before that state turns back. Otherwise it's the collisions times the chance of its likeliest reaction that leaves its central atom there. It has a range where a product can fall back or carry that atom off, or where the whole molecule, if it ignored its neighbours, would fill most sites but leaves within a second, as the further step that uses that state up takes a second or no time. Where r²SCAN+rVV10 has a by-product leave within that second, its calculated exit is the further step, and gives no range. By our own criterion the inhibitor stays where a lone molecule takes the layer's form within 100 s at 100 Pa, and then can't return to the gas within a second. A form that loses an H to a metal, or an acidic one to a bare metallic nitride's N or a metal's adsorbed O (whose hop to the metal is assumed), stays instead unless it's over 0.2 eV uphill in free energy, with that H adsorbed or gone as H₂ at 0.1 Pa, and always where we lack the H's energy. The layer is then taken to be complete, unless heat removes one of its molecules, or takes one over the top of a scission on a metal (other than a β hydrogen's), within a second, which may only thin it, and the precursor then has no rate. Nor has it where a form that wouldn't last crosses such a top, or loses one of two fragments other than H, sooner than it returns to the gas. Otherwise, where no form stays the surface is taken to be clean, though a few molecules may still break there, and where only another form does, whose layer wasn't calculated, the precursor has no rate. A layer is full by our own cut-off on what a further molecule gains, and a missing molecule's site is as it was before the inhibitor came. Further bonds, cross-links and reactions of a molecule's leftover ligands are left out, and only a few sorts of loss were searched. A form that has given off a by-product is assumed not to return, though on a hydroxylated oxide it might, by taking a neighbouring OH's proton.", "the_inhibitor's_fate": {"W(110)": {"note": "These leave out a possible way of decomposing, which wasn't searched.", "r²SCAN+rVV10": ["thins or decomposes", "thins or decomposes", "thins or decomposes"], "rev-vdW-DF2": ["thins or decomposes", "thins or decomposes", "thins or decomposes"], "optB88-vdW": ["thins or decomposes", "thins or decomposes", "thins or decomposes"]}, "Si₃N₄": {"r²SCAN+rVV10": ["reacts too slowly to stay", "reacts too slowly to stay", "reacts too slowly to stay"], "rev-vdW-DF2": ["reacts too slowly to stay", "reacts too slowly to stay", "reacts too slowly to stay"], "optB88-vdW": ["reacts too slowly to stay", "reacts too slowly to stay", "reacts too slowly to stay"], "HSE06-D3(BJ)": ["reacts too slowly to stay", "reacts too slowly to stay", "reacts too slowly to stay"], "ωB97M-V": ["reacts too slowly to stay", "reacts too slowly to stay", "reacts too slowly to stay"]}}, "log10_of_the_precursor's_uptake_on_W(110)_over_that_on_Si₃N₄": {"without the inhibitor": {"r²SCAN+rVV10": [0.0, 1.4, 2.8], "rev-vdW-DF2": [3.1, 4.6, 5.6], "optB88-vdW": [0.0, 0.3, 1.7], "spread": [3.1, 4.3, 3.9]}}, "at_250_C": {"the inhibitor": "By r²SCAN+rVV10, on W(110) the inhibitor thins or decomposes, and on Si₃N₄ it reacts too slowly to stay. On W(110) heat breaks up a better-held molecule of the layer in very roughly 10^-6 s (C₄H₁₂NSi* → CH₃* + C₃H₉NSi*, +0.5 eV), though its fragments may rejoin. What that leaves can differ from the calculated gap. On W(110) H₂O removes a better-held molecule of the layer in about 10^1 s (C₄H₁₂NSi* + H₂O → C₄H₁₃NOSi + H*, +0.5 eV), which may only thin it, as it's crowded. What that leaves can differ from the calculated gap.", "without the inhibitor": "By r²SCAN+rVV10, on W(110) the precursor binds by 3.4 eV and stays, and is assumed to be taken up at every collision, which is an upper limit, as any barrier on its way in is left out. On Si₃N₄ the precursor is taken up by reacting (N–H* + Hf(OtBu)₄ → N–Hf(OtBu)₃* + tBuOH), at about 10^3 s⁻¹. Its calculated uptake is at least tenfold faster on W(110) by r²SCAN+rVV10 and rev-vdW-DF2, but within tenfold on the two by optB88-vdW. It's over 1 s⁻¹ on both by r²SCAN+rVV10 and optB88-vdW."}}, "run_times": {"about": "Measured hours of all the calculations that this pair draws on, most of which other records share. A card is a GPU.", "programs": ["dft", "dft", "PET-MAD-S 1.6.0", "simple-dftd3 1.7"], "r²SCAN+rVV10": {"core_hours": 2601.04}, "rev-vdW-DF2": {"core_hours": 172.08}, "optB88-vdW": {"core_hours": 183.28}, "HSE06-D3(BJ)": {"core_hours": 0.11, "card_hours": 0.06}, "ωB97M-V": {"core_hours": 0.24, "card_hours": 0.17}, "searches, and other runs": {"core_hours": 505.39, "card_hours": 0.17}}}